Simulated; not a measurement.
{"formula": "CuGa2AsSe2", "space_group": "I-4m2", "property": "point defect", "of": {"defect": "interstitial H"}, "method": {"name": "r²SCAN supercell at one k-point, searched from several starting structures in PBEsol, corrected for its size, and set against HSE06's band edges", "program": "VASP 6.6.1, with our DFT code for the band edges and the permittivity, and pydefect 0.10.1 for the correction", "known_error": "Hydrogen's levels were 0.07 eV from measured ones on average in eight semiconductors; formation energies were 0.5 eV off for Schottky and Frenkel pairs, nearly all in halides, and a like calculation of neutral oxygen vacancies was 0.8 eV off."}, "notes": ["H₂ is taken as no richer than at 1000 K and 1 bar, and all else is at 0 K.", "The remaining notes are on the crystal's structure and ground state.", "r²SCAN puts Cu's and Ag's filled d levels too high, so such a compound's gap is typically 0.6 to 1.1 eV too narrow, and can close."], "caution": "Some of these results are doubtful; see the notes after them.", "values": {"host_band_gap_eV": 0.89, "stable_charges": [1, -1], "further_charges_may_be_stable": true, "transition_levels": [{"charges": "+1/-1", "above_valence_band_eV": 0.83, "below_conduction_band_eV": 0.05}], "formation_energy_with_fermi_level_at_valence_band_top_eV": {"+1": 1.22, "-1": 2.89}, "formation_energy_with_fermi_level_in_mid_gap_eV": 1.67, "growth_for_these_energies": {"favours_the_defect": "most", "chemical_potentials_from_elements_at_0_K_eV": {"H": -0.71}, "in_equilibrium_with": ["H₂ gas at 1000 K and 1 bar"]}}, "structure": {"cell": {"a": 3.963, "c": 16.921}, "sites": [["Cu", "2a", 0, 0, 0], ["Ga", "4e", 0, 0, 0.3337], ["As", "2c", 0, 0.5, 0.25], ["Se", "4f", 0, 0.5, 0.5803]], "relaxed_in": "r²SCAN", "starting_structure": "a calculated one, made by putting other elements into a structure from the Materials Project or the Crystallography Open Database and relaxing it with the learned potential PET-OMat"}, "ground_state": {"method": "r²SCAN", "program": "our DFT code", "energy_above_hull_meV_per_atom": 12, "magnetic_order": "none"}, "notes_on_the_results": {"notes": ["Charges from +1 to −1 were calculated, in a supercell of 54 atoms whose images lie 11.9 Å apart. There, at one mean-value k-point, away from Γ, VASP relaxed twelve defect structures with PBEsol, and then, with r²SCAN, the best at each charge that the defect held. A relaxation stops, often at its first step in the second functional, once it is predicted to gain under 4 meV more in the first or 8 meV in the second, and that gain is counted. One that runs out of steps may have up to 50 meV left. The size correction (after Kumagai and Oba) uses a static permittivity of 11.2 to 12.2 by axis, from our DFT code's perturbation theory with r²SCAN. That functional gives this crystal a direct gap of only 0.19 eV, so the permittivity is a rough one, from a coarse k-mesh that avoids the points of high symmetry.", "Aligned by the mean electrostatic potential, HSE06's valence-band top lies 0.51 eV below r²SCAN's, and its conduction-band bottom 0.19 eV above r²SCAN's, whose gap is 0.19 eV with the supercell's settings. Unless it is said below, a deep level stays put while those edges move, so its depth changes by that edge's shift.", "The level (+1/−1) takes more than one electron at once, but there the charge 0 lies 0.05 eV higher by a hydrogen-like estimate, so near that a negative U isn't shown.", "At a charge of +1, it has 1 Se at 1.55 Å and 1 Cu at 1.79 Å. At a charge of −1, it has 2 Ga at 1.72 to 1.95 Å.", "The level (+1/−1) lies so near the conduction-band bottom that the charge −1 may not be stable. Only its likeliest places were calculated, so a lower one may have been missed. Only the nearest neighbours are listed, so longer bonds may be left out."]}, "run_times": {"this_property": ["Our DFT code, r²SCAN single point (6 atoms, 64 k-points): 6 s on 4 vCPUs (AMD EPYC).", "Our DFT code, HSE06 single point with band energies, 2 runs (6 atoms, 147 k-points): 45 s (bands at 1 k-point) and 72 s (bands at 3 k-points) on 16 vCPUs (AMD EPYC).", "Our DFT code, HSE06 single point (6 atoms, 147 k-points): 40 s on 16 vCPUs (AMD EPYC).", "Our DFT code, r²SCAN single point with band energies (6 atoms, 144 k-points, bands at 4 k-points): 8 s on 4 vCPUs (AMD EPYC).", "Our DFT code, r²SCAN DFPT permittivity and Born charges with their ground state (6 atoms, 64 k-points): 4.4 min on 4 vCPUs (AMD EPYC).", "Our DFT code, r²SCAN DFPT Γ-point phonons with their ground state (6 atoms, 64 k-points): 14 min on 4 vCPUs (AMD EPYC).", "pydefect, finite-size charge corrections, 12 runs: 2 s each on 4 vCPUs, summing to 24 s.", "Its runs, timed or not, include those on the perfect crystal, and any on an element, but not those behind its hull of competing phases."]}}